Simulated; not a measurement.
{"material": "amorphous Ge₄₀Si₂₃S₃₇", "nominal_atomic_percent": {"Ge": 40.0, "S": 37.0, "Si": 23.0}, "how_its_cells_were_made": "A learned potential (a NEP) cooled 6 melts of about 100 atoms (starting temperature 1200 K) at 0.7 K/ps, under 0.3 GPa, and another, PET-MAD, annealed them. VASP, in r²SCAN+rVV10 without spin, then relaxed each glass's atoms and volume at 0 K. The melts were cooled under a load, which was chosen to bring six trial glasses near their measured densities. So fast a quench leaves more disorder than a real glass has, and the composition may really crystallise or unmix.", "cell": "Number 6 of 6. One cell's values scatter about the glass's.", "atoms_in_the_cell": {"Ge": 40, "S": 37, "Si": 23}, "structure": {"method": "A learned potential's quench, last relaxed in r²SCAN+rVV10 by our DFT code.", "cubic_cell_side_angstrom": 13.314, "positions_angstrom": {"Ge": [[9.89, 12.2, 11.23], [3.43, 1.53, 9.2], [7.95, 11.41, 7.75], [9.47, 1.03, 12.22], [8.46, 2.59, 2.29], [8.34, 3.43, 6.87], [9.05, 2.36, 4.74], [11.15, 2.57, 11.33], [11.94, 2.67, 7.63], [11.37, 1.79, 5.34], [2.67, 3.88, 8.63], [12.64, 9.45, 11.78], [1.41, 0.85, 10.46], [6.36, 1.71, 1.28], [1.59, 2.35, 12.38], [3.87, 4.09, 6.47], [10.04, 1.02, 1.28], [4.63, 3.48, 1.26], [0.11, 2.1, 4.06], [2.91, 5.15, 4.46], [2.39, 8.32, 2.45], [11.44, 12.43, 9.43], [12.87, 5.99, 8.54], [13.08, 7.05, 12.13], [3.66, 3.65, 12.27], [1.55, 10.32, 12.54], [6.02, 13.07, 2.87], [6.94, 1.08, 12.12], [12.45, 1.32, 9.59], [7.34, 4.32, 12.19], [10.48, 11.65, 7.34], [3.13, 5.39, 10.65], [4.68, 0.74, 7.18], [12.77, 3.28, 13.23], [5.16, 2.34, 10.81], [11.5, 12.65, 5.32], [13.09, 10.73, 9.75], [0.79, 4.4, 3.29], [12.29, 1.78, 1.85], [0.75, 12.91, 4.83]], "S": [[0.52, 4.14, 7.51], [6.54, 4.2, 4.2], [5.6, 9.74, 5.04], [6.41, 6.36, 11.75], [3.81, 2.05, 5.57], [9.7, 4.07, 10.36], [3.29, 11.34, 9.23], [6.26, 12.36, 11.14], [8.24, 4.9, 1.03], [12.66, 5.78, 4.43], [3.26, 8.82, 12.25], [2.16, 5.88, 0.67], [4.07, 12.15, 6.14], [10.83, 6.2, 7.71], [6.12, 3.91, 9.34], [5.07, 7.28, 8.45], [2.86, 10.66, 2.95], [10.93, 10.83, 1.42], [11.23, 9.44, 7.08], [10.0, 6.96, 12.27], [10.22, 7.18, 2.69], [7.88, 9.18, 10.51], [1.38, 10.18, 6.32], [8.09, 7.71, 6.63], [5.57, 7.11, 2.81], [3.74, 12.81, 0.28], [2.99, 2.26, 2.38], [0.04, 8.67, 2.5], [1.03, 0.11, 7.23], [2.88, 7.44, 4.94], [12.88, 5.33, 10.63], [8.31, 1.54, 8.16], [0.93, 7.63, 8.07], [7.37, 11.78, 1.38], [8.99, 10.01, 4.5], [0.66, 13.03, 1.43], [7.76, 8.47, 0.75]], "Si": [[2.29, 0.99, 0.83], [9.43, 12.11, 4.29], [7.54, 9.7, 6.02], [0.02, 5.5, 0.85], [2.37, 11.79, 7.33], [8.96, 8.86, 12.33], [7.9, 11.32, 10.22], [6.24, 4.5, 6.32], [10.18, 4.23, 8.27], [7.1, 0.22, 6.96], [4.91, 5.08, 3.11], [5.05, 7.71, 4.82], [1.69, 11.77, 10.6], [2.27, 11.49, 1.17], [6.18, 6.77, 6.68], [13.22, 9.51, 7.75], [9.14, 6.85, 0.91], [7.72, 0.36, 4.68], [5.33, 5.79, 9.99], [12.35, 6.79, 2.6], [2.13, 7.03, 12.09], [9.34, 12.19, 2.0], [10.63, 10.46, 12.66]]}}, "density": {"method": "The volume that VASP's r²SCAN+rVV10 gave after the learned potential's quench.", "known_error": "It was about 4% under the measured density in 32 chalcogenide glasses and films.", "g_per_cm3": 3.33}, "thermal_conductivity": {"method": "Calculated by the harmonic theory of Allen and Feldman, in r²SCAN+rVV10 without spin, by our plane-wave PAW DFT code. That relaxed the cell's atoms again at its volume, to 0.003 eV/Å, and found its force constants by perturbation theory, at 300 eV and Γ. They were interpolated to 4×4×4 wavevectors, with the long-ranged forces of the Born charges. A mode's diffusivity sums its couplings to the others by the heat flux, and we gave that sum's delta function a Gaussian's standard deviation of 0.68 meV, which is four spacings of the lower half of the modes. The modes have Bose–Einstein statistics, and the structure is frozen at every temperature. Anharmonicity, the long free paths of sound waves, any electrons' heat and a film's interfaces are left out.", "known_error": "It usually reads low, and it failed its check on changes. For about 35 chalcogenide glasses and films at room temperature, it gave a median of about 0.75 of the measured value, and 0.6 to 1.15 for eight in ten. Most bulk selenides read about 0.7, as did Ge₂Sb₂Te₅, the best-measured film, while one laboratory's films and two Te-rich glasses mostly read high. It followed the changes among bulk Ge–Ga–Se glasses, but among like tellurides it did worse than assuming none. Other temperatures are unchecked, and many such glasses soften or crystallise below 600 K.", "at_300_k_w_per_m_k": 0.284, "along_x_y_and_z_at_300_k_w_per_m_k": [0.26, 0.311, 0.282], "by_temperature_w_per_m_k": {"100 K": 0.226, "150 K": 0.257, "200 K": 0.272, "250 K": 0.279, "300 K": 0.284, "400 K": 0.289, "500 K": 0.292, "600 K": 0.293}}, "dielectric_response": {"method": "Perturbation theory in r²SCAN+rVV10 by our DFT code, on one shifted k-point, with the ions' part from the harmonic modes at Γ. One soft mode can dominate that part in a cell.", "known_error": "These weren't checked against measurements, and defect levels in a quenched cell's gap can inflate them. In 99 chalcogenide cells the electronic constant was a median 6% above that of a method in VASP, and the static one 9%. In this cell, the program warned that the k-points may be too few for this response.", "electronic_dielectric_constant": 10.2, "static_dielectric_constant": 15.0, "mean_born_charges_e": {"Ge": 0.72, "S": -1.91, "Si": 1.82}}, "run_times": ["r²SCAN+rVV10 relaxation, perturbation theory with a field and Allen–Feldman sums in our DFT code (100 atoms): 422 s on 16 vCPUs (AMD EPYC)."]}